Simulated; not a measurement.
{"material": "amorphous Zr₀.₈Si₀.₂O₁.₇₁N₀.₁₉ on GaN", "family": "amorphous insulators on GaN and silicon carbide", "design": {"channel": "GaN", "host": "Zr", "guest": "Si", "share": 0.2, "nitrogen": 0.1}, "what": "one cell of amorphous Zr₀.₈Si₀.₂O₁.₇₁N₀.₁₉", "formula": "Zr28N6O61Si7", "method": "Quenched from the melt with the learned potential PET-MAD, which also gave the vibrations, and relaxed with its cell in r²SCAN (our DFT code). The gap with vibrations is from one snapshot, so its difference from the gap at rest is noisy. A gap is at Γ. It passes over one filled level for every 20 anions, and up to as many empty ones that are spread over fewer than ten atoms. The optical permittivity is from r²SCAN in VASP.", "check_against_measurements": {"summary": "Barriers for holes were compared with 18 photoemission values from three groups, mostly of simple oxides on GaN. A change of insulator within one group's values was 0.63 eV off, against 1.03 eV for predicting no change, but among the metal oxides alone it was hardly better than predicting no change. Barriers for electrons failed the same check (1.6 eV off, no better than no change), and oxynitrides, the interface's own dipole and the other properties are unchecked.", "properties": {"barrier for holes": {"bar": "missed, with an error in a change of 0.63 eV, where 0.5 was allowed and predicting no change gives 1.03", "least_change_taken_as_resolved": "0.65 eV"}}, "failed": {"barrier for electrons": "an error in a change of 1.63 eV, against a bar of 0.50 and 1.60 for predicting no change"}}, "caveats": ["The hybrid's gaps of these glasses can miss those of real films by about 2 eV either way. Silica's is 9.9 eV against a measured 8.9 (Afanas'ev and Stesmans, 2000), and MgO's barriers on GaN are 2.3 eV for holes and 0.1 for electrons, against a measured 1.2 and 2.8 (Supardan and colleagues, 2019)."], "caution": "Some of these results are doubtful; see the notes after them.", "quench_ps": 13.8, "partly_crystallised": false, "density_g_cm3": 4.647, "optical_permittivity_zz": 4.205, "gap_ev": {"r2scan": 4.033, "hse06": 4.809, "dielectric_dependent_pbe0": 5.462, "dielectric_dependent_pbe0_with_vibrations": 5.29}, "cations": {"Si": {"anions_around": 4.0, "median_bond_angstrom": 1.635}, "Zr": {"anions_around": 6.321, "median_bond_angstrom": 2.131}}, "largest_force_left_ev_angstrom": 0.04, "structure_from_learned_potential": {"lattice_angstrom": [[11.106, 0.0, 0.0], [0.0, 11.106, 0.0], [0.0, 0.0, 11.106]], "sites_fractional": [["Si", 0.1879, 0.6862, 0.0992], ["O", 0.1302, 0.4627, 0.4526], ["Zr", 0.7458, 0.0002, 0.6459], ["O", 0.8994, 0.5698, 0.6015], ["Zr", 0.6136, 0.486, 0.3655], ["O", 0.9581, 0.6018, 0.2541], ["O", 0.3902, 0.1882, 0.9459], ["Zr", 0.1409, 0.8605, 0.4527], ["O", 0.0899, 0.7719, 0.1664], ["O", 0.5628, 0.9559, 0.6749], ["O", 0.9265, 0.9373, 0.1411], ["Zr", 0.5618, 0.8018, 0.0082], ["O", 0.6665, 0.6706, 0.9085], ["O", 0.3097, 0.1687, 0.5908], ["O", 0.6169, 0.6705, 0.5681], ["Zr", 0.4955, 0.5363, 0.6218], ["Zr", 0.6577, 0.301, 0.1259], ["Zr", 0.4058, 0.7365, 0.2578], ["Si", 0.2462, 0.68, 0.6698], ["Si", 0.0074, 0.0271, 0.8955], ["O", 0.5081, 0.8761, 0.1661], ["O", 0.9522, 0.8945, 0.8801], ["O", 0.7764, 0.4254, 0.7537], ["O", 0.7756, 0.5561, 0.4032], ["Zr", 0.9822, 0.2528, 0.1042], ["O", 0.9003, 0.5897, 0.8486], ["O", 0.5789, 0.4036, 0.5228], ["O", 0.3213, 0.4645, 0.9417], ["O", 0.1295, 0.1611, 0.1449], ["Si", 0.6692, 0.8859, 0.3491], ["O", 0.1728, 0.7117, 0.5507], ["Zr", 0.2827, 0.4752, 0.3442], ["Zr", 0.5034, 0.8335, 0.5667], ["Si", 0.023, 0.101, 0.6171], ["O", 0.4848, 0.2013, 0.1798], ["O", 0.2276, 0.5396, 0.7033], ["O", 0.5231, 0.8543, 0.3808], ["Zr", 0.1494, 0.9537, 0.1682], ["Zr", 0.921, 0.7836, 0.2454], ["O", 0.4859, 0.6592, 0.0967], ["Zr", 0.7813, 0.0302, 0.0994], ["O", 0.9256, 0.1139, 0.9836], ["N", 0.1269, 0.9988, 0.5734], ["Zr", 0.7739, 0.1815, 0.3961], ["O", 0.9867, 0.3908, 0.2234], ["O", 0.8926, 0.0744, 0.5525], ["N", 0.4404, 0.5852, 0.3801], ["O", 0.3387, 0.34, 0.4438], ["Zr", 0.4136, 0.3371, 0.8303], ["Zr", 0.2068, 0.3446, 0.5996], ["O", 0.0368, 0.3812, 0.9877], ["O", 0.3933, 0.6957, 0.6416], ["N", 0.2753, 0.6052, 0.1932], ["O", 0.516, 0.206, 0.7388], ["O", 0.3915, 0.3806, 0.6496], ["Zr", 0.1469, 0.4646, 0.8644], ["O", 0.8846, 0.3141, 0.4337], ["O", 0.7093, 0.8831, 0.4921], ["O", 0.532, 0.4942, 0.787], ["Zr", 0.416, 0.4942, 0.0922], ["Zr", 0.9391, 0.5283, 0.0834], ["O", 0.221, 0.7613, 0.7875], ["N", 0.6879, 0.0209, 0.2808], ["O", 0.668, 0.1493, 0.539], ["O", 0.823, 0.1963, 0.1874], ["O", 0.8731, 0.6997, 0.0636], ["O", 0.8054, 0.8109, 0.6939], ["O", 0.464, 0.1053, 0.4222], ["Zr", 0.6896, 0.488, 0.8989], ["O", 0.6636, 0.3042, 0.3225], ["Zr", 0.8345, 0.7639, 0.8934], ["Si", 0.9008, 0.4971, 0.7287], ["O", 0.7266, 0.0602, 0.8059], ["Zr", 0.2824, 0.8963, 0.8862], ["N", 0.7868, 0.4203, 0.0483], ["Zr", 0.9503, 0.4706, 0.3909], ["O", 0.0114, 0.092, 0.7649], ["O", 0.7209, 0.8885, 0.9938], ["O", 0.95, 0.7752, 0.4357], ["Zr", 0.8052, 0.7122, 0.536], ["O", 0.025, 0.4239, 0.7312], ["O", 0.2276, 0.3171, 0.7924], ["Zr", 0.4853, 0.2334, 0.5468], ["O", 0.2674, 0.844, 0.3133], ["O", 0.0731, 0.2321, 0.5817], ["O", 0.1142, 0.6025, 0.0032], ["N", 0.4659, 0.9118, 0.905], ["O", 0.5475, 0.3818, 0.9793], ["O", 0.0566, 0.952, 0.318], ["O", 0.3093, 0.3701, 0.1875], ["Si", 0.2699, 0.0302, 0.6174], ["O", 0.3179, 0.0357, 0.1769], ["O", 0.6467, 0.14, 0.0177], ["Zr", 0.4877, 0.0426, 0.2634], ["O", 0.5654, 0.4529, 0.1928], ["O", 0.738, 0.7765, 0.2855], ["O", 0.2905, 0.0182, 0.7594], ["Zr", 0.5554, 0.0741, 0.8607], ["O", 0.1379, 0.9984, 0.9654], ["O", 0.3382, 0.9181, 0.5471], ["Zr", 0.3155, 0.203, 0.1076], ["O", 0.2693, 0.8015, 0.0514]]}, "structure_after_r2scan": {"lattice_angstrom": [[10.928, -0.124, 0.204], [-0.124, 11.081, 0.034], [0.204, 0.034, 11.251]], "sites_fractional": [["Si", 0.2265, 0.6863, 0.0881], ["O", 0.1237, 0.4721, 0.436], ["Zr", 0.757, 0.0073, 0.6569], ["O", 0.8839, 0.5824, 0.6202], ["Zr", 0.617, 0.4814, 0.3701], ["O", 0.9818, 0.6197, 0.2404], ["O", 0.3881, 0.1882, 0.9531], ["Zr", 0.1374, 0.8515, 0.4404], ["O", 0.1803, 0.826, 0.0739], ["O", 0.5709, 0.9599, 0.6955], ["O", 0.9199, 0.9452, 0.1339], ["Zr", 0.5314, 0.7958, 0.0162], ["O", 0.6483, 0.6684, 0.9181], ["O", 0.3113, 0.1551, 0.6283], ["O", 0.6145, 0.6697, 0.5687], ["Zr", 0.4777, 0.5342, 0.619], ["Zr", 0.6482, 0.3017, 0.1311], ["Zr", 0.422, 0.7272, 0.2875], ["Si", 0.2512, 0.6763, 0.6676], ["Si", 0.0019, 0.0274, 0.8759], ["O", 0.4894, 0.8821, 0.1711], ["O", 0.9473, 0.892, 0.8833], ["O", 0.7972, 0.4116, 0.7695], ["O", 0.7868, 0.5509, 0.4007], ["Zr", 0.96, 0.2718, 0.069], ["O", 0.8877, 0.5974, 0.8592], ["O", 0.5795, 0.4017, 0.5247], ["O", 0.3235, 0.4607, 0.9496], ["O", 0.1114, 0.1841, 0.1189], ["Si", 0.6751, 0.8952, 0.3632], ["O", 0.1752, 0.7281, 0.5629], ["Zr", 0.2865, 0.4665, 0.3496], ["Zr", 0.5141, 0.8413, 0.5822], ["Si", 0.024, 0.0997, 0.5938], ["O", 0.4703, 0.1746, 0.19], ["O", 0.2744, 0.5321, 0.6508], ["O", 0.5285, 0.862, 0.3912], ["Zr", 0.1063, 0.9932, 0.131], ["Zr", 0.9154, 0.784, 0.2435], ["O", 0.5252, 0.656, 0.1449], ["Zr", 0.7619, 0.032, 0.1037], ["O", 0.9262, 0.1184, 0.9648], ["N", 0.1332, 0.0064, 0.5391], ["Zr", 0.7722, 0.1777, 0.3948], ["O", 0.9811, 0.403, 0.1972], ["O", 0.8943, 0.0729, 0.5303], ["N", 0.4413, 0.5781, 0.4054], ["O", 0.3247, 0.3337, 0.4584], ["Zr", 0.415, 0.3343, 0.8373], ["Zr", 0.2109, 0.3431, 0.6133], ["O", 0.0257, 0.4073, 0.9621], ["O", 0.3985, 0.7156, 0.6668], ["N", 0.2821, 0.6204, 0.2099], ["O", 0.5254, 0.2026, 0.7538], ["O", 0.4014, 0.3612, 0.6578], ["Zr", 0.1618, 0.4945, 0.867], ["O", 0.9032, 0.3009, 0.4086], ["O", 0.71, 0.8912, 0.5048], ["O", 0.5373, 0.4893, 0.7802], ["Zr", 0.4224, 0.5098, 0.0932], ["Zr", 0.9376, 0.5449, 0.0743], ["O", 0.1974, 0.6907, 0.8034], ["N", 0.7005, 0.0226, 0.2868], ["O", 0.6731, 0.152, 0.5483], ["O", 0.8159, 0.1999, 0.1712], ["O", 0.8663, 0.7137, 0.0678], ["O", 0.7983, 0.8167, 0.7023], ["O", 0.4638, 0.1175, 0.4274], ["Zr", 0.6891, 0.4871, 0.896], ["O", 0.6709, 0.3073, 0.3222], ["Zr", 0.814, 0.7723, 0.8926], ["Si", 0.9083, 0.5066, 0.7389], ["O", 0.7349, 0.066, 0.814], ["Zr", 0.2654, 0.8634, 0.892], ["N", 0.7818, 0.422, 0.0494], ["Zr", 0.9549, 0.4648, 0.3663], ["O", 0.9937, 0.0692, 0.7374], ["O", 0.696, 0.8928, 0.9935], ["O", 0.9497, 0.7748, 0.4374], ["Zr", 0.8021, 0.7131, 0.5404], ["O", 0.0484, 0.4645, 0.7251], ["O", 0.226, 0.3333, 0.7987], ["Zr", 0.4927, 0.2251, 0.5635], ["O", 0.2982, 0.8532, 0.34], ["O", 0.0684, 0.2379, 0.586], ["O", 0.1225, 0.6045, 0.0229], ["N", 0.4382, 0.919, 0.9151], ["O", 0.5446, 0.3886, 0.9871], ["O", 0.0676, 0.8927, 0.2794], ["O", 0.3071, 0.3783, 0.1865], ["Si", 0.2658, 0.0156, 0.6169], ["O", 0.2716, 0.0482, 0.1994], ["O", 0.6406, 0.1434, 0.022], ["Zr", 0.4318, 0.0188, 0.289], ["O", 0.5411, 0.4358, 0.2097], ["O", 0.7392, 0.7775, 0.3075], ["O", 0.2418, 0.9464, 0.7428], ["Zr", 0.5559, 0.0704, 0.8704], ["O", 0.1352, 0.0097, 0.9412], ["O", 0.3627, 0.9295, 0.5493], ["Zr", 0.3137, 0.2101, 0.1145], ["O", 0.3496, 0.6987, 0.9955]]}, "notes_on_the_results": {"known_limit": "Against 12 measured cases on GaN and SiC, ten of this method's conduction edges were within about 0.8 eV, as often high as low. MgO's was about 3 eV too low, and that of an oxide of Al and Ti 1.5 eV too high. So a change in the barrier for electrons between insulators was no better than predicting none. "}, "run_times": ["r²SCAN and HSE06 on the channel's crystal in our DFT code (4 atoms): 11 s on 16 vCPUs (Intel Xeon).", "melt, quench and vibrations of the glass with PET-MAD, 6 runs (102 atoms): 1,343 to 1,429 s each on 4 vCPUs (AMD EPYC).", "r²SCAN relaxation of the glass in our DFT code, 6 runs (102 atoms): 193 to 798 s each on 16 vCPUs (AMD EPYC, Intel Xeon).", "levels of the glass in our DFT code, once with HSE06 and twice with dielectric-dependent PBE0, 6 runs (102 atoms): 221 to 523 s each on 16 vCPUs (AMD EPYC, Intel Xeon).", "melt and quench of the insulator on the channel with PET-MAD, 10 runs (287 atoms): 958 to 1,944 s each on 16 vCPUs (AMD EPYC).", "r²SCAN relaxation of the stack in our DFT code, 10 runs (377 atoms): 375 to 683 s each on 16 vCPUs (AMD EPYC)."]}